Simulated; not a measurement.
{"formula": "Sr2P7I", "space_group": "P2_13", "property": "large polarons", "method": {"name": "r²SCAN+rVV10, by Fröhlich's model and Feynman's solution of it, from the band masses, the Born charges and the vibrations at Γ, with the response to a field in r²SCAN", "program": "dft", "known_error": "In our tests on six simple semiconductors and halides, the electrons' coupling lay within 20% of the value that follows from measurements in five (listed by Devreese, arXiv:cond-mat/0004497) and was half of it in CuCl (whose measured phonon we took from memory), and holes, edges of d or f bands and compounds of Pb, Bi or Po weren't tested."}, "notes": ["Spin–orbit coupling is left out. Where an edge is made of the levels of I, other than s levels, it can change that carrier's mass severalfold, and the other values change with the mass.", "Masses are in electron masses, at the polar phonons' energy from each band edge, and α is the Fröhlich coupling. The model leaves out short-range forces, which can trap a carrier whatever its α.", "Here k is in the reciprocal vectors of the cell that is given.", "The remaining notes are on the crystal's structure and ground state.", "The gap in r²SCAN+rVV10 is typically 20 to 30% too narrow, by our tests."], "caution": "The crystal's structure or ground state is in some doubt; see the notes after the results.", "structure": {"cell": {"a": 9.95}, "sites": [["Sr", "4a", 0.0982, 0.0982, 0.0982], ["Sr", "4a", 0.8454, 0.8454, 0.8454], ["P", "4a", 0.2796, 0.2796, 0.2796], ["P", "12b", 0.0294, 0.6433, 0.0424], ["P", "12b", 0.0363, 0.6431, 0.6894], ["I", "4a", 0.6508, 0.6508, 0.6508]], "relaxed_in": "r²SCAN+rVV10", "starting_structure": "a calculated one from the Materials Project"}, "values": {"electron_frohlich_coupling": null, "electron_polaron_binding_meV": null, "electron_polaron_mass_m_e": null, "hole_frohlich_coupling": 2.95, "hole_polaron_binding_meV": 50, "hole_polaron_mass_m_e": 4.5, "mean_longitudinal_polar_phonon_meV": 16}, "ground_state": {"method": "r²SCAN+rVV10", "program": "dft", "energy_above_hull_meV_per_atom": 0, "magnetic_order": "none"}, "notes_on_the_results": {"notes": ["ε∞ is 6.51 and ε₀ is 12.0, and 1/ε∞ − 1/ε₀, as a mean over directions, is 0.0701. The longitudinal polar modes that screen most lie between 9 and 20 meV.", "Electrons, at Γ: the conductivity mass is 6.0, and α uses ⟨√m⟩² = 9.7. Summed over the polar modes, α is 6.47, and with a mean phonon of 16 meV the length √(ħ/2mω) is 4.9 Å. The polaron is bound by 118 meV, and its mass is 57. By direction and band, the masses run from about 5.5 to 17 or more, so one mass stands for them only roughly. The polaron's binding and mass are unsure, since so strongly coupled a carrier may well trap itself and hop, which a large polaron's model doesn't describe. None of these numbers for the electrons counts as a value, since their band is so far from a parabola that the conductivity mass may be far too light.", "Holes, at a point near k = (0.3, 0, 0): the conductivity mass is 2.3, and α uses ⟨√m⟩² = 2.0. Summed over the polar modes, α is 2.95, and with a mean phonon of 16 meV the length √(ħ/2mω) is 10.8 Å. The polaron is bound by 49.6 meV, and its mass is 4.5.", "Each band within 0.12 eV of an edge is calculated out to 0.4 Å⁻¹ from it, and interpolated smoothly between the calculated directions. The conductivity mass is from the carriers' mean squared speed in those bands, by Boltzmann's weights. Their kT is set to two fifths of the phonons' energy, so that a parabolic band's current would be carried at that energy.", "For the coupling and the range of masses, a band is taken as a parabola in each direction, which understates α and the polaron's mass where it flattens further out. Where it doesn't reach the phonons' energy, the parabola is fitted where it comes nearest to that, and is rough. In the coupling, a split-off band counts by its Boltzmann factor at 300 K, or is left out if it's over 0.04 eV away and flat in some direction. A polaron's mass is the conductivity mass times the factor that Feynman's whole solution gives for the ellipsoid that best fits its band.", "The remaining notes are on the crystal's structure and ground state.", "Learned potentials relaxed some other structures of this formula and put them higher, and DFT didn't calculate them, so one may still be lower."]}, "run_times": {"this_property": ["r²SCAN+rVV10 finite-difference Γ-point phonons with their ground state (40 atoms, 3×3×3 k-mesh): 5.6 min on 16 vCPUs (Intel Xeon).", "r²SCAN DFPT permittivity and Born charges with their ground state (40 atoms, 3×3×3 k-mesh, further k-points of its own for the field's response): 63 s on 16 vCPUs (Intel Xeon).", "r²SCAN+rVV10 single point with band energies, 3 runs (40 atoms, 3×3×3 k-mesh): from 8 s (bands at 1 k-point) to 3.7 min (bands at 99 k-points) on 16 vCPUs (Intel Xeon), summing to 5.7 min.", "Together these used 3.3 vCPU-hours."]}}